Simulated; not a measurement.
{"series": "Core levels of the products of the adsorption of Mo(CO)6 on the bare (100) faces of group IV", "what_changes": "the crystal", "about": "These values are gathered from the members' own records, and the series may have further members that aren't given here. A pair of members is compared in the methods that have both. The methods disagree on it if two put it in opposite orders, each by more than any stated margin, and it's otherwise too close to tell if one is within that margin. Signs are counted likewise. A percentage is null where the mean size is within the margin. Agreement between methods doesn't show that they're right.", "quantities": [{"quantity": "Mo 3d5/2 binding energy from the clean face's vacuum level, in eV", "methods_and_checks": ["Plane-wave PAW DFT in VASP 6.6.1, as the difference of total energies with and without a core hole, corrected on a surface for the hole's periodic images. Each functional takes the same structure, which r²SCAN+rVV10 in our DFT code relaxed, mostly from a learned potential's proposal. Each element's binding energies are tied to one measured line, so the functionals' agreement on their size shows little, and it's their changes between members that test them. The runs have a frozen core, and on our test molecules r²SCAN's 2p shifts of Al, Si, P and S were on average 6 to 7% larger than all-electron PySCF's, by up to 0.6 eV, and some metals' were off by as large a share or more. A small shift whose initial- and final-state parts nearly cancel can be off by a larger one. A member with unlike atoms of an element gives the sort that its note names. Unless the quantity names an element, that atom can be of another element from one member to the next, as the one that binds comes first. Outside metals each face has its own zero, its vacuum level, so a change of binding energy between faces includes that of their potentials, and spectra wouldn't show it as it stands. Members can differ in their site and coverage, and their own records have the known errors."], "members": [{"member": "bare Si(100), with buckled dimers (p(2×2))", "note": "", "r²SCAN": 233.37, "HSE06": 233.46, "PBEsol": 233.2}, {"member": "bare Si₀.₅Ge₀.₅(100), with buckled dimers (p(2×2))", "note": "", "r²SCAN": 233.23, "HSE06": 233.31, "PBEsol": 233.06}, {"member": "bare Ge(100), with buckled dimers (p(2×2))", "note": "", "r²SCAN": 233.08, "HSE06": 233.16, "PBEsol": 232.91}], "agreement": {"margin": 0.1, "all methods": {"on_each_member's_sign": {"agree": 3, "disagree": 0}, "on_each_pair's_order": {"agree": 3, "disagree": 0}}, "HSE06 against r²SCAN": {"on_each_member's_sign": {"agree": 3, "disagree": 0}, "on_each_pair's_order": {"agree": 3, "disagree": 0}, "mean_difference": 0.0833, "mean_absolute_difference_as_percent_of_the_mean_size": 0.0, "mean_absolute_difference_in_changes_between_members_as_percent_of_their_mean_size": 3.4}, "PBEsol against r²SCAN": {"on_each_member's_sign": {"agree": 3, "disagree": 0}, "on_each_pair's_order": {"agree": 3, "disagree": 0}, "mean_difference": -0.17, "mean_absolute_difference_as_percent_of_the_mean_size": 0.1, "mean_absolute_difference_in_changes_between_members_as_percent_of_their_mean_size": 0.0}}}, {"quantity": "shift from free Mo(CO)6's Mo bonded to 6 C, in eV", "methods_and_checks": ["Plane-wave PAW DFT in VASP 6.6.1, as the difference of total energies with and without a core hole, corrected on a surface for the hole's periodic images. Each functional takes the same structure, which r²SCAN+rVV10 in our DFT code relaxed, mostly from a learned potential's proposal. Each element's binding energies are tied to one measured line, so the functionals' agreement on their size shows little, and it's their changes between members that test them. The runs have a frozen core, and on our test molecules r²SCAN's 2p shifts of Al, Si, P and S were on average 6 to 7% larger than all-electron PySCF's, by up to 0.6 eV, and some metals' were off by as large a share or more. A small shift whose initial- and final-state parts nearly cancel can be off by a larger one. A member with unlike atoms of an element gives the sort that its note names. Unless the quantity names an element, that atom can be of another element from one member to the next, as the one that binds comes first. Outside metals each face has its own zero, its vacuum level, so a change of binding energy between faces includes that of their potentials, and spectra wouldn't show it as it stands. Members can differ in their site and coverage, and their own records have the known errors."], "members": [{"member": "bare Si(100), with buckled dimers (p(2×2))", "note": "", "r²SCAN": -1.48, "HSE06": -1.39, "PBEsol": -1.59}, {"member": "bare Si₀.₅Ge₀.₅(100), with buckled dimers (p(2×2))", "note": "", "r²SCAN": -1.61, "HSE06": -1.53, "PBEsol": -1.73}, {"member": "bare Ge(100), with buckled dimers (p(2×2))", "note": "", "r²SCAN": -1.77, "HSE06": -1.69, "PBEsol": -1.88}], "agreement": {"margin": 0.1, "all methods": {"on_each_member's_sign": {"agree": 3, "disagree": 0}, "on_each_pair's_order": {"agree": 3, "disagree": 0}}, "HSE06 against r²SCAN": {"on_each_member's_sign": {"agree": 3, "disagree": 0}, "on_each_pair's_order": {"agree": 3, "disagree": 0}, "mean_difference": 0.0833, "mean_absolute_difference_as_percent_of_the_mean_size": 5.1, "mean_absolute_difference_in_changes_between_members_as_percent_of_their_mean_size": 3.4}, "PBEsol against r²SCAN": {"on_each_member's_sign": {"agree": 3, "disagree": 0}, "on_each_pair's_order": {"agree": 3, "disagree": 0}, "mean_difference": -0.113, "mean_absolute_difference_as_percent_of_the_mean_size": 7.0, "mean_absolute_difference_in_changes_between_members_as_percent_of_their_mean_size": 3.4}}}, {"quantity": "O 1s binding energy from the clean face's vacuum level, in eV", "methods_and_checks": ["Plane-wave PAW DFT in VASP 6.6.1, as the difference of total energies with and without a core hole, corrected on a surface for the hole's periodic images. Each functional takes the same structure, which r²SCAN+rVV10 in our DFT code relaxed, mostly from a learned potential's proposal. Each element's binding energies are tied to one measured line, so the functionals' agreement on their size shows little, and it's their changes between members that test them. The runs have a frozen core, and on our test molecules r²SCAN's 2p shifts of Al, Si, P and S were on average 6 to 7% larger than all-electron PySCF's, by up to 0.6 eV, and some metals' were off by as large a share or more. A small shift whose initial- and final-state parts nearly cancel can be off by a larger one. A member with unlike atoms of an element gives the sort that its note names. Unless the quantity names an element, that atom can be of another element from one member to the next, as the one that binds comes first. Outside metals each face has its own zero, its vacuum level, so a change of binding energy between faces includes that of their potentials, and spectra wouldn't show it as it stands. Members can differ in their site and coverage, and their own records have the known errors."], "members": [{"member": "bare Si(100), with buckled dimers (p(2×2))", "note": "", "r²SCAN": 538.65, "HSE06": 538.59, "PBEsol": 538.59}, {"member": "bare Si₀.₅Ge₀.₅(100), with buckled dimers (p(2×2))", "note": "1s of O in CO, bonded to C; its own record has a doubt; its sort is unchecked against measurements. Its energy was slow to settle, probably as electrons drifted into a level that the hole pulls down, so every functional's value may include some or all of that transfer.", "r²SCAN": 538.31, "HSE06": 538.46, "PBEsol": 538.1}, {"member": "bare Ge(100), with buckled dimers (p(2×2))", "note": "Its energy was slow to settle, probably as electrons drifted into a level that the hole pulls down, so every functional's value may include some or all of that transfer.", "r²SCAN": 537.83, "HSE06": 537.86, "PBEsol": 537.77}], "agreement": {"margin": 0.1, "all methods": {"on_each_member's_sign": {"agree": 3, "disagree": 0}, "on_each_pair's_order": {"agree": 3, "disagree": 0}}, "HSE06 against r²SCAN": {"on_each_member's_sign": {"agree": 3, "disagree": 0}, "on_each_pair's_order": {"agree": 3, "disagree": 0}, "mean_difference": 0.04, "mean_absolute_difference_as_percent_of_the_mean_size": 0.0, "mean_absolute_difference_in_changes_between_members_as_percent_of_their_mean_size": 25.6}, "PBEsol against r²SCAN": {"on_each_member's_sign": {"agree": 3, "disagree": 0}, "on_each_pair's_order": {"agree": 3, "disagree": 0}, "mean_difference": -0.11, "mean_absolute_difference_as_percent_of_the_mean_size": 0.0, "mean_absolute_difference_in_changes_between_members_as_percent_of_their_mean_size": 18.3}}}, {"quantity": "shift from free Mo(CO)6's O bonded to C, in eV", "methods_and_checks": ["Plane-wave PAW DFT in VASP 6.6.1, as the difference of total energies with and without a core hole, corrected on a surface for the hole's periodic images. Each functional takes the same structure, which r²SCAN+rVV10 in our DFT code relaxed, mostly from a learned potential's proposal. Each element's binding energies are tied to one measured line, so the functionals' agreement on their size shows little, and it's their changes between members that test them. The runs have a frozen core, and on our test molecules r²SCAN's 2p shifts of Al, Si, P and S were on average 6 to 7% larger than all-electron PySCF's, by up to 0.6 eV, and some metals' were off by as large a share or more. A small shift whose initial- and final-state parts nearly cancel can be off by a larger one. A member with unlike atoms of an element gives the sort that its note names. Unless the quantity names an element, that atom can be of another element from one member to the next, as the one that binds comes first. Outside metals each face has its own zero, its vacuum level, so a change of binding energy between faces includes that of their potentials, and spectra wouldn't show it as it stands. Members can differ in their site and coverage, and their own records have the known errors."], "members": [{"member": "bare Si(100), with buckled dimers (p(2×2))", "note": "", "r²SCAN": -1.14, "HSE06": -1.2, "PBEsol": -1.2}, {"member": "bare Si₀.₅Ge₀.₅(100), with buckled dimers (p(2×2))", "note": "Its energy was slow to settle, probably as electrons drifted into a level that the hole pulls down, so every functional's value may include some or all of that transfer.", "r²SCAN": -1.47, "HSE06": -1.34, "PBEsol": -1.69}, {"member": "bare Ge(100), with buckled dimers (p(2×2))", "note": "Its energy was slow to settle, probably as electrons drifted into a level that the hole pulls down, so every functional's value may include some or all of that transfer.", "r²SCAN": -1.96, "HSE06": -1.93, "PBEsol": -2.03}], "agreement": {"margin": 0.1, "all methods": {"on_each_member's_sign": {"agree": 3, "disagree": 0}, "on_each_pair's_order": {"agree": 3, "disagree": 0}}, "HSE06 against r²SCAN": {"on_each_member's_sign": {"agree": 3, "disagree": 0}, "on_each_pair's_order": {"agree": 3, "disagree": 0}, "mean_difference": 0.0333, "mean_absolute_difference_as_percent_of_the_mean_size": 4.8, "mean_absolute_difference_in_changes_between_members_as_percent_of_their_mean_size": 23.2}, "PBEsol against r²SCAN": {"on_each_member's_sign": {"agree": 3, "disagree": 0}, "on_each_pair's_order": {"agree": 3, "disagree": 0}, "mean_difference": -0.117, "mean_absolute_difference_as_percent_of_the_mean_size": 7.7, "mean_absolute_difference_in_changes_between_members_as_percent_of_their_mean_size": 19.5}}}, {"quantity": "C 1s binding energy from the clean face's vacuum level, in eV", "methods_and_checks": ["Plane-wave PAW DFT in VASP 6.6.1, as the difference of total energies with and without a core hole, corrected on a surface for the hole's periodic images. Each functional takes the same structure, which r²SCAN+rVV10 in our DFT code relaxed, mostly from a learned potential's proposal. Each element's binding energies are tied to one measured line, so the functionals' agreement on their size shows little, and it's their changes between members that test them. The runs have a frozen core, and on our test molecules r²SCAN's 2p shifts of Al, Si, P and S were on average 6 to 7% larger than all-electron PySCF's, by up to 0.6 eV, and some metals' were off by as large a share or more. A small shift whose initial- and final-state parts nearly cancel can be off by a larger one. A member with unlike atoms of an element gives the sort that its note names. Unless the quantity names an element, that atom can be of another element from one member to the next, as the one that binds comes first. Outside metals each face has its own zero, its vacuum level, so a change of binding energy between faces includes that of their potentials, and spectra wouldn't show it as it stands. Members can differ in their site and coverage, and their own records have the known errors."], "members": [{"member": "bare Si(100), with buckled dimers (p(2×2))", "note": "1s of C in CO, bonded to O, and to Si of the surface; its own record has a doubt; its sort is unchecked against measurements. Its energy was slow to settle, probably as electrons drifted into a level that the hole pulls down, so every functional's value may include some or all of that transfer.", "r²SCAN": 291.75, "HSE06": 292.32, "PBEsol": 291.51}, {"member": "bare Si₀.₅Ge₀.₅(100), with buckled dimers (p(2×2))", "note": "1s of C in CO, bonded to O, and to Si of the surface; its own record has a doubt; its sort is unchecked against measurements. Its energy was slow to settle, probably as electrons drifted into a level that the hole pulls down, so every functional's value may include some or all of that transfer.", "r²SCAN": 291.58, "HSE06": 292.08, "PBEsol": 291.41}, {"member": "bare Ge(100), with buckled dimers (p(2×2))", "note": "1s of C in CO, bonded to O, and to Ge of the surface; its own record has a doubt; its sort is unchecked against measurements. Its energy was slow to settle, probably as electrons drifted into a level that the hole pulls down, so every functional's value may include some or all of that transfer.", "r²SCAN": 291.53, "HSE06": 292.02, "PBEsol": 291.3}], "agreement": {"margin": 0.1, "all methods": {"on_each_member's_sign": {"agree": 3, "disagree": 0}, "on_each_pair's_order": {"agree": 1, "disagree": 0, "too_close_to_tell": 2}}, "HSE06 against r²SCAN": {"on_each_member's_sign": {"agree": 3, "disagree": 0}, "on_each_pair's_order": {"agree": 2, "disagree": 0, "too_close_to_tell": 1}, "mean_difference": 0.52, "mean_absolute_difference_as_percent_of_the_mean_size": 0.2, "mean_absolute_difference_in_changes_between_members_as_percent_of_their_mean_size": 36.4}, "PBEsol against r²SCAN": {"on_each_member's_sign": {"agree": 3, "disagree": 0}, "on_each_pair's_order": {"agree": 1, "disagree": 0, "too_close_to_tell": 2}, "mean_difference": -0.213, "mean_absolute_difference_as_percent_of_the_mean_size": 0.1, "mean_absolute_difference_in_changes_between_members_as_percent_of_their_mean_size": 31.8}}}, {"quantity": "shift from free Mo(CO)6's C bonded to O and Mo, in eV", "methods_and_checks": ["Plane-wave PAW DFT in VASP 6.6.1, as the difference of total energies with and without a core hole, corrected on a surface for the hole's periodic images. Each functional takes the same structure, which r²SCAN+rVV10 in our DFT code relaxed, mostly from a learned potential's proposal. Each element's binding energies are tied to one measured line, so the functionals' agreement on their size shows little, and it's their changes between members that test them. The runs have a frozen core, and on our test molecules r²SCAN's 2p shifts of Al, Si, P and S were on average 6 to 7% larger than all-electron PySCF's, by up to 0.6 eV, and some metals' were off by as large a share or more. A small shift whose initial- and final-state parts nearly cancel can be off by a larger one. A member with unlike atoms of an element gives the sort that its note names. Unless the quantity names an element, that atom can be of another element from one member to the next, as the one that binds comes first. Outside metals each face has its own zero, its vacuum level, so a change of binding energy between faces includes that of their potentials, and spectra wouldn't show it as it stands. Members can differ in their site and coverage, and their own records have the known errors."], "members": [{"member": "bare Si(100), with buckled dimers (p(2×2))", "note": "Its energy was slow to settle, probably as electrons drifted into a level that the hole pulls down, so every functional's value may include some or all of that transfer.", "r²SCAN": -1.65, "HSE06": -1.45, "PBEsol": -1.89}, {"member": "bare Si₀.₅Ge₀.₅(100), with buckled dimers (p(2×2))", "note": "Its energy was slow to settle, probably as electrons drifted into a level that the hole pulls down, so every functional's value may include some or all of that transfer.", "r²SCAN": -1.81, "HSE06": -1.69, "PBEsol": -1.99}, {"member": "bare Ge(100), with buckled dimers (p(2×2))", "note": "Its energy was slow to settle, probably as electrons drifted into a level that the hole pulls down, so every functional's value may include some or all of that transfer.", "r²SCAN": -1.87, "HSE06": -1.75, "PBEsol": -2.1}], "agreement": {"margin": 0.1, "all methods": {"on_each_member's_sign": {"agree": 3, "disagree": 0}, "on_each_pair's_order": {"agree": 1, "disagree": 0, "too_close_to_tell": 2}}, "HSE06 against r²SCAN": {"on_each_member's_sign": {"agree": 3, "disagree": 0}, "on_each_pair's_order": {"agree": 2, "disagree": 0, "too_close_to_tell": 1}, "mean_difference": 0.147, "mean_absolute_difference_as_percent_of_the_mean_size": 8.3, "mean_absolute_difference_in_changes_between_members_as_percent_of_their_mean_size": 36.4}, "PBEsol against r²SCAN": {"on_each_member's_sign": {"agree": 3, "disagree": 0}, "on_each_pair's_order": {"agree": 1, "disagree": 0, "too_close_to_tell": 2}, "mean_difference": -0.217, "mean_absolute_difference_as_percent_of_the_mean_size": 12.2, "mean_absolute_difference_in_changes_between_members_as_percent_of_their_mean_size": 27.3}}}, {"quantity": "shift from the substrate's own line, of a surface atom that the species has changed, in eV", "methods_and_checks": ["Plane-wave PAW DFT in VASP 6.6.1, as the difference of total energies with and without a core hole, corrected on a surface for the hole's periodic images. Each functional takes the same structure, which r²SCAN+rVV10 in our DFT code relaxed, mostly from a learned potential's proposal. Each element's binding energies are tied to one measured line, so the functionals' agreement on their size shows little, and it's their changes between members that test them. The runs have a frozen core, and on our test molecules r²SCAN's 2p shifts of Al, Si, P and S were on average 6 to 7% larger than all-electron PySCF's, by up to 0.6 eV, and some metals' were off by as large a share or more. A small shift whose initial- and final-state parts nearly cancel can be off by a larger one. A member with unlike atoms of an element gives the sort that its note names. Unless the quantity names an element, that atom can be of another element from one member to the next, as the one that binds comes first. Outside metals each face has its own zero, its vacuum level, so a change of binding energy between faces includes that of their potentials, and spectra wouldn't show it as it stands. Members can differ in their site and coverage, and their own records have the known errors."], "members": [{"member": "bare Si(100), with buckled dimers (p(2×2))", "note": "2p3/2 of surface Si bonded to 3 Si, and to C of the species; its sort is unchecked against measurements", "r²SCAN": 1.03, "HSE06": 1.06, "PBEsol": 0.93}, {"member": "bare Si₀.₅Ge₀.₅(100), with buckled dimers (p(2×2))", "note": "2p3/2 of surface Si bonded to 2 Si and Ge, and to C of the species; its sort is unchecked against measurements", "r²SCAN": 0.67, "HSE06": 0.7, "PBEsol": 0.6}, {"member": "bare Ge(100), with buckled dimers (p(2×2))", "note": "3d5/2 of surface Ge bonded to 3 Ge, and to C of the species; its sort is unchecked against measurements", "r²SCAN": 0.61, "HSE06": 0.65, "PBEsol": 0.53}], "agreement": {"margin": 0.1, "all methods": {"on_each_member's_sign": {"agree": 3, "disagree": 0}, "on_each_pair's_order": {"agree": 2, "disagree": 0, "too_close_to_tell": 1}}, "HSE06 against r²SCAN": {"on_each_member's_sign": {"agree": 3, "disagree": 0}, "on_each_pair's_order": {"agree": 2, "disagree": 0, "too_close_to_tell": 1}, "mean_difference": 0.0333, "mean_absolute_difference_as_percent_of_the_mean_size": 4.3, "mean_absolute_difference_in_changes_between_members_as_percent_of_their_mean_size": 2.4}, "PBEsol against r²SCAN": {"on_each_member's_sign": {"agree": 3, "disagree": 0}, "on_each_pair's_order": {"agree": 2, "disagree": 0, "too_close_to_tell": 1}, "mean_difference": -0.0833, "mean_absolute_difference_as_percent_of_the_mean_size": 10.8, "mean_absolute_difference_in_changes_between_members_as_percent_of_their_mean_size": 7.1}}}]}